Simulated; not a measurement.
{"fragment": "Al(CH3)2Cl", "formula": "AlC2H6Cl", "covered_by": "Al*, 16 in the cell, or 14.9 a nm²", "face": "RuAl(100)", "about": "Part of a network of reactions for the thermal atomic layer deposition of RuAl on itself. The slab was cut from the crystal at rev-vdW-DF2's lattice (a = 2.993 Å), and is 8.8 Å thick, with its lowest 57% of atoms held and Al outermost. In rev-vdW-DF2 it had the lowest surface energy of 8 endings of 5 low-index faces that aren't polar, each in its smallest cell, at chemical potentials midway between those of the film's equilibria with its two neighbouring solids. In rev-vdW-DF2's tests of this slab with Cl, CO and an adatom, a finer k-mesh than the energies' moved an energy of adsorption by up to 0.02 eV (0.9%), a wider cell (where the site was the same) by 0.02 eV (0.9%), and more held layers by 0.02 eV (1.2%), where the percentages are of those energies' mean size.", "method": "Plane-wave PAW DFT in our DFT code. rev-vdW-DF2 made the structures and vibrations, from starts that learned potentials proposed, and r²SCAN+rVV10, optB88-vdW and RPBE are single points on those structures. optB88-vdW is close kin to rev-vdW-DF2, so their agreement shows little. RPBE has no dispersion, so it binds large fragments too weakly, to the slab and to each other. A star marks what is adsorbed. Energies are electronic, with no zero-point energy unless they say so. PET-MAD ran with D3 dispersion. The slab is Al48Ru36, with its lowest 48 atoms held, in a cell of 1.07 nm² by 30 Å, with a dipole correction. Its k-mesh is 2×2 shifted for structures and 3×3 for energies, which are extrapolated from a Gaussian smearing of 0.2 eV. Each energy had a search for lower electronic states. rev-vdW-DF2's also tested for a magnet, and the other methods have spin only where it found one. In a bond or a structure the slab's atoms are marked (s) and the layer's (l), and z is from the slab's highest atom under the layer alone. Atoms count as bonded within 1.22 times the sum of their covalent radii plus 0.1 Å, and hollows of different stacking aren't told apart. Wavenumbers are with the slab held still, so by the reduced mass the stretch of a bond to one of its atoms is too low, by up to about half where that atom is much the lighter. The layer is held still too, so the stretch of a heavy atom's bond to one of its light atoms can be several times too low. The layer serves as the surface. Its atoms stay near their places in the lowest arrangement found in which all touch the slab, and none of the slab's moves by over about 1.8 Å. Each energy is taken against that layer alone. Whatever the equation names is added to the whole layer. Whether such a layer would form, or last at a process's temperature, isn't tested here.", "the_layer_alone_in_rev-vdW-DF2": {"copies_by_their_bonds": {"Al to 4 Al and 1 Ru": 8, "Al to 4 Al": 4, "no bond to the slab": 4}, "contacts_of_bonding_length_between_copies": {"Al–Al": 40}}, "known_errors": ["Against 9 binding energies of H, O and small molecules on Ru, Rh and Ir, derived from measurements, the mean absolute error was 0.33 eV (29% of the mean size) in rev-vdW-DF2, 0.49 (43%) in r²SCAN+rVV10, 0.33 (29%) in optB88-vdW and 0.29 (25%) in RPBE. In rev-vdW-DF2, all of them were too strong. RPBE's error is mostly that of NH₃ and two alkanes, which it binds too weakly or not at all. In rev-vdW-DF2, 7 differences between them of over 0.2 eV (0.61 on average) were 25% off, and 100% had the right sign. So rev-vdW-DF2 missed our pass mark (0.2 eV and 25%, with differences under 50% off and 85% right in sign). Trends between faces are barely tested. No measured case had a halogen, a precursor or a large ligand, or was on Mo or a compound.", "In all 26 whole reactions that were checked against tabulated enthalpies (of metal halides, carbonyls and RuO₄), all four methods put the way from the gaseous precursor to the film too far uphill, by a mean 1.6 to 1.9 eV a molecule (47% to 57% of the mean size). Their spread doesn't show this error, and how it's shared among the steps is unknown.", "That check is of clean faces. Among spectators only two values were checked, water's binding among O on Ru and CO's barrier to burning among O on Rh (with 0.44 of a layer, against the measured 0.5), and the mean absolute error was 0.18 eV (20% of the mean size) in rev-vdW-DF2, 0.33 (37%) in r²SCAN+rVV10, 0.18 (21%) in optB88-vdW and 0.27 (30%) in RPBE. These are too few for a pass.", "A lower arrangement may exist. A fragment that is no step's reactant has seldom had such a start.", "Of 161 random states and tops on covered faces, a search twice as long from another seed found one lower by over 0.1 eV for 29 (18%), by 1.12 eV at most, and only a higher one for 25. It found one for 1 of the 2 that had none.", "In 14 random cases with no spin in the narrower cells, VASP's r²SCAN+rVV10 gave the saddles' heights over their two ends within 0.008 eV of this program's on average (1.0% of their mean size), and 0.04 eV at worst."], "search": "The learned potential PET-MAD relaxed 112 starts, and then 64 changes to the lowest. The starts brought the free molecule down onto the layer, and as that could bond its centre to the surface, 48 more were docked. Another learned potential relaxed the lowest again, with more starts. DFT relaxed 5 of the proposed structures.", "reaction": "Al(CH3)2Cl(g) → Al(CH3)2Cl*", "its_energy_eV": {"covered": {"rev-vdW-DF2": -1.2, "r²SCAN+rVV10": -1.4, "optB88-vdW": -1.26, "RPBE": -0.54, "range": "0.86 eV, 78% of their mean size (0.20 eV without RPBE)", "signs": "agree"}, "clean": {"rev-vdW-DF2": -1.77, "r²SCAN+rVV10": -1.95, "optB88-vdW": -1.79, "RPBE": -0.88}}, "rise_from_the_clean_face_eV": {"rev-vdW-DF2": 0.58, "r²SCAN+rVV10": 0.55, "optB88-vdW": 0.53, "RPBE": 0.34, "range": "0.24 eV, 48% of their mean size (0.05 eV without RPBE)", "signs": "agree"}, "in_rev-vdW-DF2": {"bonded": "Al to 1 Al; Cl to 1 Al", "bonded_on_the_clean_face": "Al to 4 Al and 1 Ru; C to 1 Al; Cl to 1 Al", "bonds_to_the_slab_Å": {"Al1–Al(l)": [2.64], "Cl10–Al(l)": [2.27]}, "own_bonds_Å": {"Al1–C2": 1.97, "Al1–C6": 1.97, "Al1–Cl10": 2.43}, "bader_charge_e": -0.25, "bader_charges_e": {"Al1": 2.08, "C2": -0.7, "C6": -0.71, "Cl10": -0.87}, "work_function_eV": {"the_layer_alone": 4.3, "with_it": 4.5}, "structure_Å": "Al1 0.00 0.00 5.55; C2 -1.57 1.20 5.63; H3 -2.50 0.63 5.49; H4 -1.63 1.71 6.60; H5 -1.53 1.97 4.84; C6 0.56 -1.19 7.02; H7 1.52 -1.67 6.82; H8 0.65 -0.63 7.96; H9 -0.19 -1.98 7.17; Cl10 1.87 1.53 5.34; Al(l) 0.24 -1.05 3.14; Al(l) 2.00 1.64 3.07"}, "doubts": ["Some of these results are doubtful; see the notes after them."], "notes_on_the_results": {"doubts": ["The layer itself may not last. In rev-vdW-DF2 a structure of it in which a copy rose out of contact with the slab lay 0.46 eV lower, and was set aside."]}, "run_times": ["a search for a fragment's layers with the learned potential PET-MAD (108 atoms): 731 s on 16 vCPUs (AMD EPYC).", "anneals by molecular dynamics, and relaxations with a learned potential, and not DFT (100 atoms): 118 s on one shared H100.", "relaxations with a learned potential, and not DFT, 2 runs (100 to 110 atoms): 1 to 16 s each on one shared H100.", "rev-vdW-DF2 relaxation of a slab in our DFT code, 9 runs (100 to 110 atoms): 37 to 650 s each on 16 vCPUs (AMD EPYC, Intel Xeon).", "rev-vdW-DF2 single point on a slab in our DFT code, with a search for lower electronic states, 4 runs (100 to 110 atoms): 21 to 1,519 s each on 16 vCPUs (AMD EPYC, Intel Xeon).", "a search for a fragment's poses with the learned potential PET-MAD (110 atoms): 1,596 s on 16 vCPUs (Intel Xeon).", "r²SCAN+rVV10 single point on a slab in our DFT code, with a search for lower electronic states, 2 runs (100 to 110 atoms): 263 to 537 s each on 16 vCPUs (Intel Xeon).", "optB88-vdW single point on a slab in our DFT code, with a search for lower electronic states, 2 runs (100 to 110 atoms): 52 to 61 s each on 16 vCPUs (AMD EPYC).", "RPBE single point on a slab in our DFT code, with a search for lower electronic states, 2 runs (100 to 110 atoms): 59 to 60 s each on 16 vCPUs (Intel Xeon).", "rev-vdW-DF2 force constants of an adsorbate by finite differences in our DFT code, 2 runs (110 atoms): 697 to 1,030 s each on 16 vCPUs (Intel Xeon)."]}